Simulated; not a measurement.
{"property": "binding of a point defect to a dislocation", "host": "BAs", "host_structure": "zinc-blende", "dislocation": "30° Shockley partial", "burgers_vector": "1/6⟨112⟩, 1.95 Å long", "line": "⟨110⟩", "glide_plane": "{111}", "core": "B core", "form": "glide set, with its core atoms paired along the line", "defect": "interstitial H", "series": ["Interstitials at the 30° Shockley partial (B core) in BAs, by defect", "Interstitial H at the dislocations of BAs, by dislocation"], "definition": "The defect's energy in the perfect crystal less that at its best place found at the core, each over the same cell without it, so that a positive value means attraction. The defect is defined by the atoms added and removed, and may take any shape. The main value has the Fermi level at the middle of each method's own gap, and on each side the charge that HSE06 makes stable there, among those found. The cores' own bands keep their filling.", "cell": "A periodic cell of 576 atoms, 13.5 Å long along the line, has two straight dislocations of opposite sign, joined by a ribbon of intrinsic stacking fault. Each lies 16 Å from the nearest other, and the cell was strained to cancel its mean stress, except along the line. The two cores are chemically unlike, and can carry opposite charges, which shifts each one's electrostatic potential. One dislocation takes the defect.", "method": "Plane-wave PAW DFT in our DFT code, at 0 K, with no vibrations or spin–orbit coupling. Every run has a cutoff of 330 eV (the middle of its fade, and below the program's default for many elements), with our DFT code's larger frozen core for As, and Gaussian smearing of 0.01 eV. r²SCAN relaxed the structures, at its own lattice. The values in HSE06 and a dielectric-dependent r²SCAN hybrid (10.7% exact exchange, which is 1/ε∞ in r²SCAN) are single points on those. Each supercell's energy follows our DFT code's search for lower electronic states, magnetic ones included. The reference is a perfect supercell of 576 atoms with the same length along the line. Forces are under 0.02 eV/Å, at the k-point (¼, ¼, ¼). Charged cells have Kumagai and Oba's correction, with r²SCAN's static permittivity (a mean of 9.4), and the two cells are aligned by the potential at the atoms farthest from the cores. A charge counts only where our own test finds its carriers bound to the defect, and not spread through the cell or along a core. A carrier that only a hybrid's own relaxation would trap is missed.", "search": "At the core the learned potential PET-MAD made 96 relaxations, from unlike hollows and other places and from random leaps. At each charge of the main search another learned potential relaxed 76 starts. DFT relaxed 6 structures: the lowest of those, and at other charges its own lowest. The perfect crystal was searched likewise, with 15 in DFT.", "known_errors": "This kind of calculation missed its small check against measurements. In Si, r²SCAN binds neutral O 44% and neutral B 90% more strongly than measured, and neutral Au 53% more weakly, though measurements average over sites. A weaker check of sites, mostly against images of nitride alloys, passed with 9 of 10: in eight cases in GaN, AlN and diamond (four from one experiment) r²SCAN puts the solute on the observed side of the core, as its size alone would, and in GaN it picks the dislocation that gathers more Al, but not the one that gathers more Mg. Binding energies in other hosts, and the charge levels, are unchecked. In 15 repeats, a cell with 1.8 times the atoms changed r²SCAN's binding by 0.025 eV (3%) on average, and by up to 0.08 eV (20%) for a charged dopant in GaAs. In 5, a longer line changed it by 0.016 eV (1%) on average. In 29 random cases, two searches from different seeds, one twice as wide and neither with exchanges of atoms, gave main values within 0.05 eV in 25. For a vacancy and an interstitial in SiC they differed by 0.6 and 0.7 eV (19 and 66%). In 6 cases the energy at some charge differed by over 0.1 eV, so the other charges and the levels are less sure. On 67 bindings in 14 semiconductors, r²SCAN in VASP differed by 0.024 eV (2%) on average, and at most by 0.18 eV (43%), for Cu in InP. That leaves out five in which VASP ended in another spin state, and those in which it gave no value. In 58 tests of r²SCAN, PBEsol and RPBE on small cells, these settings gave forces within 0.5% of those at 600 eV with the default cores.", "doubts": ["A charged defect's binding here includes the electrostatic potential of a charged line, which depends on the distance to the other core, and in a real crystal on its screening.", "Some of these results are doubtful; see the notes after them."], "charge": {"at_the_core": 1, "in_the_perfect_crystal": 0}, "binding_energy_eV": {"r²SCAN": 1.88, "HSE06": 1.97, "dielectric-dependent r²SCAN hybrid": 1.94}, "agreement": "All find attraction. They span 0.09 eV, or 5% of their mean size.", "by_charge": {"+1": {"r²SCAN at the core": "2 B at 1.37–1.38 Å, 0.0 μB", "r²SCAN in the perfect crystal": "1 B + 1 As at 1.27–1.60 Å, 0.0 μB", "binding_eV": {"r²SCAN": 2.26, "HSE06": 2.26}}, "0": {"r²SCAN at the core": "changes the other dislocation's bonds, probably by passing carriers to it", "r²SCAN in the perfect crystal": "1 B at 1.21 Å, 1.0 μB"}, "−1": {"r²SCAN at the core": "changes the other dislocation's bonds, probably by passing carriers to it", "r²SCAN in the perfect crystal": "1 B at 1.20 Å, 0.0 μB"}}, "charge_levels": {"about": "Transitions between the charges that count, in eV above the perfect crystal's valence edge, so with no shallow, hydrogen-like ones. HSE06 has only the charges that r²SCAN makes stable, or nearly so, in or near its gap, at the core or in the crystal. The core's are given only within the window in which the clean core stays neutral, as judged by the clean array's bands and by opening a bond to trap two carriers.", "r²SCAN": {"crystal's_gap": 1.4, "in_the_perfect_crystal": {"+1/0": 0.33, "0/−1": 0.77}, "window": [0.11, 0.7], "at_the_core": "none found", "binding_eV_with_the_Fermi_level_at_the_window's_ends": [2.26, 1.89]}, "HSE06": {"crystal's_gap": 1.84, "in_the_perfect_crystal": {"+1/0": 0.63, "0/−1": 0.99}, "window": [0.12, 1.16], "at_the_core": "none found", "binding_eV_with_the_Fermi_level_at_the_window's_ends": [2.26, 1.56]}}, "by_place": {"about": "r²SCAN's binding at each unlike place that it relaxed, with the charge +1 there and in the perfect crystal.", "columns": ["x from the core's middle (Å)", "y", "the clean site's volume (% over the crystal's)", "nearest atoms", "binding (eV)"], "rows": [[0.1, 0.4, -2.1, "2 B at 1.37–1.38 Å", 2.26], [-0.3, 0.0, 0.6, "1 B + 1 As at 1.41–1.61 Å", 1.06], [-0.9, -2.5, 5.9, "1 B at 1.32 Å", 1.02], [-0.9, -2.5, 3.8, "1 B at 1.31 Å", 1.01]]}, "structures_in_r²SCAN": {"about": "Of the main states. Atoms are given in Å from the guest, with z along the line, and at the core y normal to {111}. The crystal's nearest neighbours are 2.07 Å apart. An interstitial's clean site is the six nearest atoms of the clean cell. A Löwdin charge depends on its basis, and suits only a comparison of the two places.", "clean_core": {"period_ang": 6.77, "in_6.77_ang_of_line": {"rings_of_3_4_5_or_7_atoms": {"5": 3}, "atoms_without_their_four_usual_neighbours": {"B bonded to 3 As and 1 B": 2}}, "shortest_and_longest_bonds_ang": {"B–As": [2.0, 2.19], "B–B": [1.82, 1.82]}, "least_and_greatest_bond_angle_deg": [87, 130]}, "at_the_core": {"ang_from_the_core's_middle": 0.5, "side": "the extra half-plane's (compressed)", "clean_site's_Voronoi_volume_percent_over_the_crystal's": -2.1, "electron's_potential_energy_at_the_clean_site_over_the_far_atoms'_eV": 0.59, "nearest_atoms": "2 B at 1.37–1.38 Å", "host_atoms_that_moved_over_0.3_bonds": 0, "Lowdin_charge_e": 0.07, "moment_added_to_the_cell_muB": 0.0, "charge_correction_eV": 0.09, "atoms": ["H 0.00 0.00 0.00", "B -0.03 0.02 -1.37", "B 0.02 0.02 1.38", "As 1.80 -0.89 1.37", "As -1.83 -0.87 -1.38", "As -0.01 2.02 -1.65", "As 0.01 2.01 1.70", "As 1.69 -0.87 -2.00", "As -1.72 -0.86 2.00", "B 2.78 -0.18 -0.30", "B -2.80 -0.17 0.30", "B -0.98 2.70 0.05", "As -2.87 1.91 0.19", "As 2.87 1.92 -0.16", "B -1.58 -2.92 -1.07", "B 1.53 -2.95 1.06", "B 1.94 2.65 1.57", "As -0.50 -3.58 0.72"]}, "in_the_perfect_crystal": {"nearest_atoms": "1 B at 1.21 Å", "host_atoms_that_moved_over_0.3_bonds": 0, "Lowdin_charge_e": 0.04, "moment_added_to_the_cell_muB": 1.0, "guest's_Hirshfeld_moment_muB": 0.04, "relaxation_volume_from_the_cell's_pressure_ang3": 8.7, "atoms": ["H 0.00 0.00 0.00", "B 0.00 -1.21 0.00", "As 0.00 1.74 0.00", "As 0.99 -1.62 -1.72", "As 0.99 -1.62 1.72", "As -1.98 -1.62 0.00", "B 2.00 2.00 0.00", "B -1.00 2.00 -1.73", "B -1.00 2.00 1.73", "B 2.92 -0.85 -1.68", "B 2.92 -0.85 1.68", "B -2.92 -0.85 -1.69", "B -2.92 -0.85 1.69", "B 0.00 -0.85 -3.37", "B 0.00 -0.85 3.37", "As 2.92 1.23 -1.69", "As 2.92 1.23 1.69", "As -2.92 1.23 -1.68", "As -2.92 1.23 1.69", "As 0.00 1.23 -3.37", "As 0.00 1.23 3.37"]}}, "notes_on_the_results": {"doubts": ["In r²SCAN the clean cell would itself take up charge at that Fermi level, so the neutral line isn't the true reference there."]}, "run_times": ["r²SCAN relaxation of the host alone in the dipole's cell, with a search for lower electronic states, in our DFT code (576 atoms): 33 s on one H100.", "a search of a defect's sites and shapes, with the learned potential PET-MAD, 2 runs (576 atoms): 379 to 655 s each on 16 vCPUs (Intel Xeon).", "r²SCAN relaxation of the defect in the dipole's cell, with a search for lower electronic states, in our DFT code, 6 runs (577 atoms): 22 to 42 s each on one H100.", "relaxations with a learned potential, and not DFT, 9 runs (577 atoms): 17 to 32 s each on one shared H100.", "HSE06 single point of the defect in the dipole's cell, with a search for lower electronic states, in our DFT code (577 atoms): 36 s on one H100.", "HSE06 single point of the host alone in the dipole's cell, with a search for lower electronic states, in our DFT code (576 atoms): 39 s on one H100.", "r²SCAN relaxation of carriers that the clean core traps, in the dipole's cell, with a search for lower electronic states, in our DFT code, 2 runs (576 atoms): 32 to 42 s each on one H100.", "dielectric-dependent r²SCAN hybrid single point of the defect in the dipole's cell, with a search for lower electronic states, in our DFT code (577 atoms): 46 s on one H100.", "dielectric-dependent r²SCAN hybrid single point of the host alone in the dipole's cell, with a search for lower electronic states, in our DFT code (576 atoms): 48 s on one H100.", "r²SCAN relaxation of the host alone in the perfect supercell, with a search for lower electronic states, in our DFT code (576 atoms): 20 s on one H100.", "r²SCAN relaxation of the defect in the perfect supercell, with a search for lower electronic states, in our DFT code, 15 runs (577 atoms): 21 to 86 s each on one H100.", "HSE06 single point of the defect in the perfect supercell, with a search for lower electronic states, in our DFT code, 3 runs (577 atoms): 36 to 38 s each on one H100.", "HSE06 single point of the host alone in the perfect supercell, with a search for lower electronic states, in our DFT code (576 atoms): 38 s on one H100.", "dielectric-dependent r²SCAN hybrid single point of the defect in the perfect supercell, with a search for lower electronic states, in our DFT code (577 atoms): 47 s on one H100.", "dielectric-dependent r²SCAN hybrid single point of the host alone in the perfect supercell, with a search for lower electronic states, in our DFT code (576 atoms): 47 s on one H100."]}